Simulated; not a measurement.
{"formula": "Ti4NbAu3", "space_group": "P4/mmm", "property": "Mössbauer parameters", "of": {"nucleus": "197Au"}, "method": {"name": "r²SCAN", "program": "dft", "known_error": "Those of linear gold(I) were 11 to 38% too small, and those of square-planar gold(III) up to 1.9 mm/s off, most of all where the measured one is near zero. These runs use the DFT code's usual PAW data, as the ground state did."}, "notes": ["The hyperfine field rests on the calculated magnetic order, leaves out its orbital and dipolar parts, which can be as large, and isn't given as a value. It has hardly been tested at this nucleus, and may be several times off.", "Spin–orbit coupling is left out, which can move the gradients at and beside Au. In our tests it moved some heavy elements' by next to nothing, and Bi's in Bi₂Se₃ by over half.", "The gradients are those of the magnetic state, whose order, uneven filling of the orbitals or slight distortion can give a site a gradient or an asymmetry that the structure's symmetry forbids.", "The line was fitted to shifts from −1.47 to +2.45 mm/s, so one outside that range may be further off.", "The remaining notes are on the crystal's structure and ground state.", "r²SCAN can give a metal moments that are too large, or that the real one lacks, and can choose the wrong order."], "caution": "Some of these results are doubtful; see the notes after them.", "values": {"sites": {"Au1": {"isomer_shift_mm_per_s": null, "quadrupole_splitting_mm_per_s": 0.23, "Vzz_1e21_V_per_m2": 2.15, "asymmetry": 0, "Vzz_axis": "along c", "contact_hyperfine_field_T": null}, "Au2": {"isomer_shift_mm_per_s": null, "quadrupole_splitting_mm_per_s": -1.82, "Vzz_1e21_V_per_m2": -17.2, "asymmetry": 0, "Vzz_axis": "along c", "contact_hyperfine_field_T": null}}}, "structure": {"cell": {"a": 3.232, "c": 13.166}, "sites": [["Ti", "2g", 0, 0, 0.1197], ["Ti", "2g", 0, 0, 0.3752], ["Nb", "1c", 0.5, 0.5, 0], ["Au", "1d", 0.5, 0.5, 0.5], ["Au", "2h", 0.5, 0.5, 0.2427]], "relaxed_in": "r²SCAN", "starting_structure": "a calculated one from the Alexandria database"}, "ground_state": {"method": "r²SCAN", "program": "dft", "energy_above_hull_meV_per_atom": 85, "magnetic_order": "antiferromagnetic", "kind_of_order_is_decided_in_this_method": false}, "notes_on_the_results": {"notes": ["The parameters are for atoms at rest. Velocities are for the γ ray of 77.3 keV. The splitting has the sign of eQVzz, for the ground level's tabulated quadrupole moment Q of +547 mb (Stone, IAEA, INDC(NDS)-0833, 2021). A site's number counts its element's sites in the structure's order.", "At Au1 the isomer shift comes out as +5.42 mm/s.", "At Au1, a coarser mesh of k-points changes the quadrupole splitting by 0.05 mm/s.", "At Au1 the calculation gives a contact hyperfine field of size 81.1 T.", "At Au2 the isomer shift comes out as +5.32 mm/s.", "At Au2 the calculation gives a contact hyperfine field of size 41.2 T.", "By Löwdin's projections in the DFT code, Au1's d orbitals hold 9.60 electrons, and dxy + dx²−y² − (dxz + dyz)/2 − dz² is 0.00, with z along the axis of Vzz; Au2's d orbitals hold 9.58 electrons, and dxy + dx²−y² − (dxz + dyz)/2 − dz² is +0.02, with z along the axis of Vzz. These counts move charge from anions to cations, so they compare only between sites with like neighbours, and to about 0.03 electron. A positive imbalance makes Vzz more positive, but uneven p orbitals, which aren't counted, often outweigh it.", "The isomer shift is against a source in Pt, from the density at the nucleus by a straight line that is fitted to the measured shifts of 12 sites. It misses those by nearly a fifth of their range, so the shift isn't given as a value.", "The remaining notes are on the crystal's structure and ground state.", "The magnetic order is undecided, since the lowest states are too close to rank with confidence."]}, "run_times": {"this_property": ["r²SCAN single point with electric field gradients (16 atoms, 784 k-points, spin-polarised): 1.9 min on 16 vCPUs (Intel Xeon).", "r²SCAN single point with electric field gradients on a coarser k-mesh as a check (16 atoms, 324 k-points, spin-polarised): 4.4 min on 4 vCPUs (Intel Xeon).", "r²SCAN single point (16 atoms, 338 k-points, spin-polarised): 51 s on 16 vCPUs (Intel Xeon).", "Together these used 61 vCPU-minutes."]}}